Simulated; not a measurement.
{"formula": "Ca5In2Ga2", "space_group": "Cmce", "property": "Bader charges", "method": {"name": "r²SCAN, with Bader's analysis of the density", "program": "our DFT code", "known_error": "In our tests on over 100 crystals, our DFT code's and VASP's mean charges of an element differed by 0.01 e in the median, and by about 0.3 e at most, in perchlorates, where our DFT code's match a calculation with all the electrons."}, "notes": ["Sites are numbered by element in the order of the structure's list, and are given only where an element's atoms differ by 0.05 e or more.", "A Bader charge is not an oxidation state: in a salt it's usually smaller, and in an alloy it also counts how the atoms share the space.", "Our own script averages the atoms' charges, and gives any maximum of the density on a bond between two like atoms of a non-metal or metalloid to those atoms.", "Electrons between the atoms, as in an electride, count as an atom's unless the density has a maximum there."], "structure": {"cell": {"a": 16.989, "b": 8.2, "c": 7.597}, "sites": [["Ca", "4a", 0, 0, 0], ["Ca", "16g", 0.1316, 0.1897, 0.3158], ["In", "8d", 0.2202, 0, 0], ["Ga", "8f", 0, 0.119, 0.5941]], "relaxed_in": "r²SCAN", "starting_structure": "a calculated one from the Alexandria database"}, "values": {"mean_charges_e": {"Ca": 1.31, "In": -1.63, "Ga": -1.63}, "charges_of_unlike_sites_e": {"Ca1": 1.26, "Ca2": 1.32}, "mean_basin_volumes_Å3": {"Ca": 16.6, "In": 50.9, "Ga": 39.8}}, "ground_state": {"method": "r²SCAN", "program": "our DFT code", "energy_above_hull_meV_per_atom": 95, "magnetic_order": "none"}, "run_times": {"this_property": ["Our DFT code, r²SCAN single point with Bader charges (18 atoms, 200 k-points): 23 s on 16 vCPUs (Intel Xeon)."]}}